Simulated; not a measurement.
{"formula": "MnI2", "space_group": "P-3m1", "property": "relaxed structure and ground state", "method": {"name": "r²SCAN+D3", "program": "dft", "in_general": "The crystal is relaxed with density functional theory in a plane-wave PAW code, using r²SCAN+D3, with spin. That is r²SCAN, a meta-GGA functional, with the D3(BJ) correction for dispersion forces. DFT starts from a learned potential's guess (PET-MAD or PET-OMat) where that lies near the starting structure, and from the starting structure too where the guess goes far. A few collinear magnetic orders are tried wherever a moment survives, and the relaxation keeps the starting symmetry unless such an order lowers it. All this is at 0 K, for perfectly ordered crystals, without zero-point energy, spin–orbit coupling or a Hubbard U. D3 adds an attraction between pairs of atoms, whose strength goes by their elements and their numbers of neighbours. It is used with Becke–Johnson damping and without its three-body term. D4 has one, but its pair terms differ too, since they depend on charges and have other fitted numbers. In the binding between layers, chains or molecules, that difference outweighed the triples in about half of 38 crystals that we compared. For some elements the pairs' strength can change abruptly with the number of neighbours, which put steps of up to 75 meV per atom in the energies of their measured crystals as we scaled the cells. Such steps turned up with Cr, Mn, Fe, Co, Ni, Ge, Mo, Tc, Ru, Pd, In, Sn, W, Re, Tl and Pb, though seldom with some of them.", "caveats": ["Spin–orbit coupling, which is left out, may narrow this gap. In our tests on 207 iodides, pooled over methods from PBE and r²SCAN to hybrids and G₀W₀, it took 0.2 eV off the gap in the median, and up to 0.5."]}, "notes": ["The dispersion term of r²SCAN+D3 can change abruptly with an atom's number of neighbours. As we scaled measured crystals' cells, this put steps of up to 75 meV per atom in the energies of some with Mn. We didn't check this crystal or its elements' references for such a step. One could make its cell and energy wrong."], "caution": "Some of these results are doubtful; see the notes after them.", "structure": {"cell": {"a": 4.12, "c": 6.846}, "sites": [["Mn", "1a", 0, 0, 0], ["I", "2d", "1/3", "2/3", 0.2419]], "relaxed_in": "r²SCAN+D3", "starting_structure": "a calculated one from the Materials Project", "before_relaxation": {"space_group": "P-3m1", "cell": {"a": 4.169, "c": 7.146}, "sites": [["Mn", "1a", 0, 0, 0], ["I", "2d", "1/3", "2/3", 0.2309]]}}, "values": {"volume_Å3_per_atom": 33.54, "density_g_per_cm3": 5.1, "formation_energy_eV_per_atom": -0.845, "band_gap_eV": 2.49, "least_direct_gap_eV": 2.55, "magnetic_order": "antiferromagnetic", "net_spin_moment_μB_per_formula_unit": 0.0, "largest_atomic_spin_moment_μB": 4.54}, "measured": ["Measured at an unlisted temperature: a = 4.160 Å and c = 6.820 Å (Wyckoff, Crystal Structures, volume 1, 1963; COD 9009110). The relaxed volume is 1.5% smaller. Only the cell is compared, since that entry's coordinates are uncertain."], "notes_on_the_results": {"notes": ["Relaxed MnI₂: space group P-3m1, 3 atoms in the primitive cell, 33.54 Å³ per atom, 5.10 g/cm³", "Neighbours: Mn has 6 I at 2.90 Å [MnI₆ octahedron]. I has 3 Mn at 2.90 Å.", "The strongest bonds, judged by their lengths, form layers, and the shortest contact between those is I–I at 4.26 Å.", "Formation energy: −0.845 eV per atom, from antiferromagnetic δ-Mn (space group Im-3m, not its usual form) and solid I₂ (space group Cmce).", "D3's coefficients for Mn aren't steady in this crystal. As its lengths go from 85% to 102%, their change moves D3's energy by 44 meV per atom, by the program s-dftd3. In our tests of HSE06+D3, crystals in which it moved by over 8 meV per atom typically came out 2% larger in volume than in r²SCAN+rVV10, and others 3% smaller. So this cell and its energy may be false.", "Magnetism: antiferromagnetic, with no net moment. Spins are opposed in 2/3 of the Mn–Mn pairs at 4.12 Å. The moments within atomic spheres, whose radii are about 0.4 of each atom's shortest bond and so grow with it, are Mn ±4.54 μB.", "This is the lowest state found from six collinear starts. On the structure relaxed from parallel spins, rougher runs with fewer k-points give the states these energies in meV per Mn, by the share of Mn–Mn pairs that are opposed: this order (2/3 at 4.12 Å, all at 6.85 Å and 1/3 at 7.14 Å), −3.6; 2/3 at 4.12 Å, none at 6.85 Å and 1/3 at 7.14 Å, −3.5; 2/3 at 4.12 Å, none at 6.85 Å and 2/3 at 7.14 Å, −2.5; none at 4.12 Å, all at 6.85 Å and none at 7.14 Å, −2.4; parallel, 0. With each relaxed and with the full k-points, this state lies 3.8 meV per Mn below parallel spins. In the rougher runs, another order has nearly this one's energy, and a gap in r²SCAN+D3 that is about 0.4 eV narrower. The list leaves out further states, from −1.9 up.", "Band gap (r²SCAN+D3): 2.49 eV, indirect. The least direct gap is 2.55 eV. That is in the zone of the magnetic cell, which is 4 times as large as the crystal's primitive cell and folds its bands. Spin–orbit coupling, which is left out, may narrow this gap. In our tests on 207 iodides, pooled over methods from PBE and r²SCAN to hybrids and G₀W₀, it took 0.2 eV off the gap in the median, and up to 0.5."], "on_the_method": {"caveats": ["D3's coefficients for Mn aren't steady in this crystal. As its lengths go from 85% to 102%, their change moves D3's energy by 44 meV per atom, by the program s-dftd3. In our tests of HSE06+D3, crystals in which it moved by over 8 meV per atom typically came out 2% larger in volume than in r²SCAN+rVV10, and others 3% smaller. So this cell and its energy may be false.", "D3's coefficients change steeply with this crystal's size, which may have given it a false cell, energy, modulus or magnetic order."]}}, "run_times": {"this_calculation": ["r²SCAN+D3 single point, 10 runs (spin-polarised): from 3 s (3 atoms, 72 k-points, light settings) to 18 s (12 atoms, 48 k-points, light settings) on 4 vCPUs, summing to 68 s.", "r²SCAN+D3 relaxation, 4 runs (3 atoms, spin-polarised): from 5 s (144 k-points, 2 steps) to 11 s (576 k-points, 4 steps) on 4 vCPUs (AMD EPYC), summing to 35 s.", "r²SCAN+D3 relaxation, 2 runs (spin-polarised): 28 s (6 atoms, 288 k-points, 6 steps) and 30 s (12 atoms, 144 k-points, 4 steps) on 16 vCPUs (AMD EPYC).", "r²SCAN+D3 single point with band energies, 4 runs (12 atoms, 144 k-points, spin-polarised): from 13 s (bands at 11 k-points) to 81 s (bands at 38 k-points) on 16 vCPUs, summing to 2.4 min.", "s-dftd3, D3 dispersion energies at several volumes (3 atoms): 1 s on 4 vCPUs (AMD EPYC).", "Together these used 61 vCPU-minutes."]}}